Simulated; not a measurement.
{"formula": "SrSnS3", "space_group": "Pnma", "property": "point defect", "of": {"defect": "Sn vacancy"}, "method": {"name": "HSE06 supercell at one k-point, with the atoms held where r²SCAN left them after a search in PBEsol, and corrected for its size", "program": "VASP 6.6.1, with our DFT code for the band gap and the permittivities, and pydefect 0.10.1 for the correction"}, "notes": ["Charges from +4 to −4 were calculated, in a supercell of 80 atoms whose images lie 11.4 Å apart. There, at one mean-value k-point, away from Γ, VASP relaxed 67 defect structures with PBEsol, and then, with r²SCAN, the best at each charge that the defect held. A relaxation stops, often at its first step in the second functional, once it is predicted to gain under 4 meV more in the first or 8 meV in the second, and that gain is counted. One that runs out of steps may have up to 50 meV left. The size correction (after Kumagai and Oba) uses a static permittivity of 14 to 20 by axis.", "VASP then ran HSE06 on seven of the defect's structures and on the perfect cell, with the atoms held. Those are the states that were stable in r²SCAN or might become so, and the hybrid hasn't tested any other charge. The valence-band top is the perfect cell's highest level, moved by r²SCAN's step from its k-point to the true top, and the gap of 1.6 eV is HSE06's by our DFT code. These values leave out spin–orbit coupling, which hardly changes the ground state's gap.", "Only the nearest neighbours are listed, so longer bonds may be left out.", "The remaining notes are on the crystal's structure and ground state.", "The gap in r²SCAN is typically 20 to 30% too narrow, by our tests."], "caution": "Some of these results are doubtful; see the notes after them.", "structure": {"cell": {"a": 8.336, "b": 3.888, "c": 14.179}, "sites": [["Sr", "4c", 0.0754, 0.25, 0.1769], ["Sn", "4c", 0.3278, 0.25, 0.9422], ["S", "4c", 0.2039, 0.25, 0.785], ["S", "4c", 0.3472, 0.25, 0.5047], ["S", "4c", 0.4737, 0.25, 0.1043]], "relaxed_in": "r²SCAN", "starting_structure": "a calculated one from the Materials Project"}, "values": {"host_band_gap_eV": 1.61, "stable_charges": [3, 2, 0, -2], "transition_levels": [{"charges": "+3/+2", "above_valence_band_eV": 0.03, "below_conduction_band_eV": 1.58}, {"charges": "+2/0", "above_valence_band_eV": 0.94, "below_conduction_band_eV": 0.67}, {"charges": "0/-2", "above_valence_band_eV": 1.34, "below_conduction_band_eV": 0.27}]}, "ground_state": {"method": "r²SCAN", "program": "our DFT code", "energy_above_hull_meV_per_atom": 4, "magnetic_order": "none"}, "notes_on_the_results": {"notes": ["As the Fermi level rises through the gap, the defect's charge goes from +3 to +2, then 0, then −2. (+3/+2) lies 0.03 eV above the valence-band top and 1.58 eV below the conduction-band bottom. (+2/0) lies 0.94 eV above the valence-band top and 0.67 eV below the conduction-band bottom. It takes more than one electron at once (negative U), and there the charge +1 lies 0.19 eV higher. (0/−2) lies 1.34 eV above the valence-band top and 0.27 eV below the conduction-band bottom. It takes more than one electron at once (negative U), and there the charge −1 lies 0.25 eV higher.", "Counting from the valence-band top, the study from r²SCAN's energies, in the same gap, has (+3/+2) at 0.15 eV; (+2/0) at 0.84 eV; (0/−2) at 1.30 eV.", "At a charge of −2, its 6 nearest S (at first 2.46 to 2.64 Å away) move by up to 0.6 Å outwards and 0.1 Å inwards, and two S have formed a bond of 2.08 Å. At a charge of 0, one S atom nearby moves 2.5 Å, into the empty site, and then has 2 S at 2.11 Å. At a charge of +2, one S atom nearby moves 2.4 Å, into the empty site, and then has 2 S at 2.10 Å, and 5 atoms have between them formed 3 S–S bonds of 2.07 to 2.10 Å. At a charge of +3, with one unpaired electron and 42% of the atoms' spin on one S, one S atom nearby moves 3.1 Å, into the empty site, and then has 2 S at 2.02 Å, and 5 atoms have between them formed 3 S–S bonds of 2.02 to 2.07 Å.", "At a charge of −2 or above, the vacancy's holes can bond the anions around it in many ways. So further starting structures brought those anions together, or moved one towards the empty site. The most promising new structures, if any, were also relaxed in r²SCAN, and count where it finds them clearly lower. A still lower one isn't ruled out. That near the valence-band top, and at so high a charge, (+3/+2) may not lie in the gap at all, given the error of the correction for the cell's size. That near the conduction-band bottom, and at so high a charge, (0/−2) may not lie in the gap at all, given the error of the correction for the cell's size."], "on_the_method": {"known_error": "This sort of defect wasn't checked systematically, but donors' levels deeper than 0.1 eV were 0.3 eV from measured ones on average, and anion vacancies' 0.5 eV."}}, "run_times": {"this_property": ["Our DFT code, r²SCAN single point (20 atoms, 24 k-points): 17 s on 4 vCPUs (AMD EPYC).", "Our DFT code, HSE06 single point with band energies (20 atoms, 32 k-points, bands at 4 k-points): 2.6 min on 32 vCPUs (AMD EPYC).", "Our DFT code, r²SCAN single point with band energies (20 atoms, 42 k-points, bands at 4 k-points): 23 s on 4 vCPUs (AMD EPYC).", "Our DFT code, r²SCAN DFPT Γ-point phonons, permittivity and Born charges with their ground state (20 atoms, 60 k-points, further k-points of its own for the field's response): 1.7 min on 16 vCPUs (AMD EPYC).", "pydefect, finite-size charge corrections, 79 runs: 2 to 7 s each on 4 vCPUs, summing to 3.4 min.", "Its runs, timed or not, include those on the perfect crystal, and the semilocal search for the defect's structures."]}}